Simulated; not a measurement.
{"formula": "NbVMoO6", "space_group": "C2/c", "property": "band gap and magnetic moments under pressure", "method": {"name": "r²SCAN+U (U = 1 eV on V and 2.7 eV on Mo), from cells of slightly less and more volume with the shape and atoms relaxed, at 0 K", "program": "dft", "known_error": "In our tests of r²SCAN on nine mostly stiff crystals without moments, the gap's dE/d ln V was on average 1.0 eV from the measured one and its dE/dP 7 meV per GPa, though a soft crystal's error per GPa can be many times that, and those tests say nothing of a magnet's slopes."}, "notes": ["The remaining notes are on the crystal's structure and ground state.", "The gap in r²SCAN+U may be too narrow, but a U on Mo or W can also open a gap in a crystal that is really a metal.", "r²SCAN+U can choose the wrong magnetic order, or give one to a crystal that really has none.", "With a U, an order of the d orbitals can distort a crystal far more than it really does."], "caution": "Some of these results are doubtful; see the notes after them.", "values": {"gap_slope_with_pressure_meV_per_GPa": -8.4, "gap_slope_with_log_volume_eV": 1.83, "least_direct_gap_slope_with_log_volume_eV": 1.56, "log_moment_slope_with_log_volume": 0.28, "hydrostatic_bulk_modulus_GPa": 217}, "structure": {"cell": {"a": 5.078, "b": 8.718, "c": 8.995, "beta": 91.25}, "sites": [["Nb", "4e", 0, 0.3391, 0.25], ["V", "4e", 0, 0.6665, 0.25], ["Mo", "4a", 0, 0, 0], ["O", "8f", 0.1622, 0.4963, 0.1296], ["O", "8f", 0.1638, 0.1646, 0.1331], ["O", "8f", 0.1647, 0.1667, 0.6292]], "relaxed_in": "r²SCAN+U (U = 1 eV on V and 2.7 eV on Mo)", "starting_structure": "a calculated one from the Alexandria database"}, "ground_state": {"method": "r²SCAN+U", "program": "dft", "energy_above_hull_meV_per_atom": 69, "band_gap_eV": 0.21, "magnetic_order": "ferromagnetic"}, "notes_on_the_results": {"notes": ["With 1% less and more volume (steps of 0.01 in ln V), and the shape and atoms relaxed, in the same magnetic order, the pressure changes by +2.22 and −2.13 GPa, which is a bulk modulus of 217 GPa. Each 1% of volume changes a by 0.25%, b by 0.27% and c by 0.48%, and the angles too.", "The r²SCAN+U gap changes by −19 meV when squeezed and by +17 meV when stretched, so dE/d ln V is 1.83 eV and dE/dP is −8.4 meV per GPa.", "The least direct gap changes by −17 meV when squeezed and by +15 meV when stretched, so its dE/d ln V is 1.56 eV and its dE/dP is −7.2 meV per GPa.", "The integral of the spin density's size, which is 0.48 μB per atom, changes by −0.27% when squeezed and by +0.29% when stretched, so d ln m/d ln V is 0.28. The net moment doesn't change.", "Its elastic constants didn't settle whether the structure is mechanically stable, and these results are for it with its symmetry kept.", "The remaining notes are on the crystal's structure and ground state.", "The crystal's relaxation began in space group P-31c with 18 atoms in the primitive cell, and didn't keep that symmetry.", "The gap depends on the magnetic order: on the k-points of the final runs in r²SCAN+U, an order with opposed spins at +2.1 meV per V or Mo atom has a gap about 0.6 eV wider than the given order's."]}, "run_times": {"this_property": ["r²SCAN+U relaxation in a fixed cell, 7 runs (72 atoms, 54 k-points, spin-polarised): from 2.1 min (1 step) to 10 min (7 steps) on 16 vCPUs (AMD EPYC), summing to 39 min.", "r²SCAN+U single point, 3 runs (18 atoms, 180 k-points, spin-polarised): 10 to 17 s each on 16 vCPUs (AMD EPYC), summing to 43 s.", "r²SCAN+U single point with band energies, 3 runs (18 atoms, 180 k-points, spin-polarised): from 31 s to 36 s (both of those: bands at 182 k-points) on 16 vCPUs (AMD EPYC), summing to 1.7 min.", "Together these used 11 vCPU-hours."]}}